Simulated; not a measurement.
{"formula": "NH4AlI4", "space_group": "I4_1/a", "property": "relaxed structure and formation energy", "method": {"name": "r²SCAN+rVV10", "program": "our DFT code", "known_error": "On molecular and organic crystals with hydrogen in our tests, none with a Hubbard U, it put 14 formation energies 0.1 eV per atom below their measured enthalpies, and made volumes 5% too small, on average. Its competing phases and elements may have used any of our builds. Put on one zero, their energies agreed within 0.13 meV per atom in nine of ten, but about one magnetic run in fifty ended in another state."}, "notes": ["The values with spin–orbit coupling rest on a further run, with no atom moved. All the others leave it out. In our tests on six compounds, our DFT code and VASP differed by 0.01 eV per atom on average in the coupling's effect on the formation energy.", "The hull is built from a list of measured and predicted phases of these elements, in the same method. Most of those were relaxed by a learned potential and then loosely by DFT, which in a few left the potential's cell as it was.", "The formation energy leaves out zero-point energy, which matters with so much hydrogen, and in our tests those of compounds rich in N–H bonds lay 0.06 to 0.19 eV per atom below their measured enthalpies.", "The cohesive energy is relative to free atoms, and not to free molecules.", "Our list of phases has no other structure of this formula, so none was compared.", "In a crystal of molecules, the gap in r²SCAN+rVV10 was typically 35 to 45% narrower than by G₀W₀ in our tests.", "With spin–orbit coupling a gap in r²SCAN+rVV10 is usually too narrow, so it needn't be nearer the real one than the gap without."], "structure": {"origin_choice": 2, "cell": {"a": 7.556, "c": 18.01}, "sites": [["N", "4a", 0, 0.25, 0.125], ["H", "16f", 0.0801, 0.1716, 0.0925], ["Al", "4b", 0, 0.25, 0.625], ["I", "16f", 0.135, 0.4931, 0.7056]], "relaxed_in": "r²SCAN+rVV10", "before_relaxation": {"source": "a calculated one, made by putting other elements into a structure from the Materials Project or the Crystallography Open Database and relaxing it with the learned potential PET-OMat", "space_group": "I4_1/a", "origin_choice": 2, "cell": {"a": 7.511, "c": 20.926}, "sites": [["N", "4a", 0, 0.25, 0.125], ["H", "16f", 0.074, 0.1627, 0.097], ["Al", "4b", 0, 0.25, 0.625], ["I", "16f", 0.1355, 0.492, 0.6969]]}}, "values": {"formation_energy_eV_per_atom": -0.608, "energy_above_hull_meV_per_atom": 0, "cohesive_energy_eV_per_atom": 2.98, "band_gap_eV": 3.43, "gap_is_direct": true, "least_direct_gap_eV": 3.43, "density_g_per_cm3": 3.57, "volume_Å3_per_atom": 25.71, "magnetic_order": "none", "formation_energy_with_spin_orbit_eV_per_atom": -0.598, "band_gap_with_spin_orbit_eV": 3.28, "least_direct_gap_with_spin_orbit_eV": 3.28, "dimensions_of_bonding": 0, "is_polar": false, "nearest_neighbours_Å": {"N–H": 1.03, "Al–I": 2.55}, "neighbours": {"N": "4 H at 1.03 Å", "H": "1 N at 1.03 Å, facing 1 I at 2.69 Å (N–H···I 160°)", "Al": "4 I at 2.55 Å [AlI₄ tetrahedron]", "I": "1 Al at 2.55 Å"}, "lowest_mixture_of_other_formulas": [{"formula": "NH4I", "space_group": "P4/nmm", "share_of_atoms": 0.6, "formation_energy_eV_per_atom": -0.499, "structure_is_from": "the Materials Project"}, {"formula": "AlI3", "space_group": "P2_1/c", "share_of_atoms": 0.4, "formation_energy_eV_per_atom": -0.735, "structure_is_from": "the Materials Project"}], "energy_above_that_mixture_meV_per_atom": -14}, "notes_on_the_results": {"notes": ["DFT reaches this structure both by itself and after a learned potential has taken the relaxation's first steps. No distortion of lower symmetry was looked for, except any that an order of spins or orbitals brings, so the crystal may be unstable against one.", "The strongest bonds, judged by their lengths, form separate NH₄ and AlI₄ groups, and the shortest contact between those is H–I at 2.69 Å. Between atoms other than H it is N–I at 3.67 Å.", "The formation energy is relative to N₂ molecules, H₂ molecules, fcc Al and solid I₂.", "No moments survive from a start with parallel spins.", "The band gap is direct, at Γ."]}, "run_times": {"relaxation_and_ground_state": ["Our DFT code, r²SCAN+rVV10 single point, 2 runs (20 atoms, 3×3×3 k-mesh, spin-polarised): 7 to 8 s each on 16 vCPUs (Intel Xeon).", "Our DFT code, r²SCAN+rVV10 single point (20 atoms, 16 k-points): 5 s on 4 vCPUs (AMD EPYC).", "Our DFT code, r²SCAN+rVV10 relaxation, 3 runs (20 atoms): from 8 s (16 k-points, 5 steps) to 12 s (3×3×3 k-mesh, 8 steps) on 16 vCPUs (Intel Xeon), summing to 29 s.", "Our DFT code, r²SCAN+rVV10 relaxation (20 atoms, 9 k-points, 6 steps): 8 s on 4 vCPUs (AMD EPYC).", "Our DFT code, r²SCAN+rVV10 single point with band energies (20 atoms, 3×3×3 k-mesh, bands at 24 k-points): 13 s on 16 vCPUs (Intel Xeon).", "Our DFT code, r²SCAN+rVV10 single point with band energies (20 atoms, 3×3×3 k-mesh, bands at 3 k-points): 5 s on 4 vCPUs (AMD EPYC).", "Our DFT code, r²SCAN+rVV10+SOC single point with band energies, 2 runs (20 atoms, 16 k-points): 12 s (with a search for the band edges over many further k-points) and 17 s (bands at 10 k-points) on 16 vCPUs.", "Together these used 24 vCPU-minutes."]}}